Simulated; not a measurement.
{"formula": "SrVAsO6", "space_group": "P-31c", "property": "phonon spectrum", "method": {"name": "harmonic phonons by finite displacements in r²SCAN", "program": "Our DFT code for the forces and phonopy 4.13 for the interpolation, with our own scripts for the force constants and sums", "known_error": "In our tests of r²SCAN, 11 of 136 crystals with a measured structure had an imaginary mode, and in 7 crystals whose lowest mode was at 20i to 73i cm⁻¹, VASP's lay within 9 cm⁻¹ of it."}, "notes": ["The force constants are from frozen waves at 4 distinct wavevectors, on a superlattice that is at least 9 Å across.", "The LO–TO splitting is from Born charges and ε∞ found by perturbation theory in our DFT code with r²SCAN.", "The zone's boundary is listed only where a wave doubles the cell.", "The dispersion's lines are in the reciprocal axes of the conventional cell, and run from Γ up to the wave that doubles the primitive cell. A point with * is interpolated, which is least sure for the lowest branches, and can make a real mode imaginary. At ζ = 0 the longitudinal modes have their shift for that direction. On a superlattice under 10 Å across, a low mode with * can be off by half or more, as one was in our test of HfVGe.", "A negative frequency is an imaginary one.", "The remaining notes are on the crystal's structure and ground state.", "The gap in r²SCAN is typically 20 to 30% too narrow, by our tests."], "caution": "Some of these results are doubtful; see the notes after them.", "structure": {"cell": {"a": 4.949, "c": 10.742}, "sites": [["Sr", "2b", 0, 0, 0], ["V", "2c", "1/3", "2/3", 0.25], ["As", "2d", "2/3", "1/3", 0.25], ["O", "12i", 0.0063, 0.3917, 0.653]], "relaxed_in": "r²SCAN", "starting_structure": "a calculated one from the Alexandria database"}, "values": {"has_imaginary_modes": true, "most_imaginary_frequency_cm-1": -72, "most_imaginary_at": "Γ", "highest_frequency_cm-1": 740, "optical_frequencies_at_gamma_cm-1": [-72, 58, 75, 75, 105, 105, 118, 127, 127, 159, 194, 203, 203, 219, 219, 280, 282, 304, 311, 311, 315, 316, 316, 380, 380, 381, 381, 460, 460, 471, 471, 515, 515, 523, 523, 540, 540, 547, 547, 588, 591, 627, 694, 694, 700, 701, 702, 702, 730, 735, 736], "frequencies_at_zone_boundary_cm-1": {"M": [-50, 59, 68, 85, 103, 104, 111, 120, 137, 153, 157, 171, 204, 209, 215, 221, 249, 261, 264, 269, 277, 284, 319, 320, 325, 326, 392, 395, 403, 414, 442, 447, 476, 476, 515, 523, 555, 566, 568, 579, 585, 593, 612, 620, 660, 677, 686, 697, 702, 711, 713, 730, 734, 738], "L": [44, 44, 65, 65, 95, 95, 121, 121, 149, 149, 164, 164, 204, 204, 218, 218, 255, 255, 267, 267, 281, 281, 319, 319, 325, 325, 394, 394, 409, 409, 444, 444, 476, 476, 519, 519, 564, 564, 571, 571, 588, 588, 613, 613, 670, 670, 694, 694, 705, 705, 723, 723, 735, 735], "A": [47, 47, 47, 47, 60, 60, 79, 79, 119, 119, 119, 119, 195, 195, 211, 211, 211, 211, 286, 286, 310, 310, 313, 313, 313, 313, 380, 380, 380, 380, 465, 465, 465, 465, 519, 519, 519, 519, 544, 544, 544, 544, 593, 593, 698, 698, 698, 698, 700, 700, 730, 730, 736, 736]}, "dispersion_cm-1": {"(ζ, 0, 0)": {"ζ = 0": [-72, 0, 0, 0, 58, 75, 75, 105, 106, 118, 127, 136, 159, 194, 203, 205, 219, 219, 280, 282, 304, 311, 315, 316, 316, 377, 380, 380, 381, 388, 460, 471, 471, 501, 515, 523, 523, 538, 540, 547, 547, 588, 591, 627, 692, 694, 700, 701, 702, 702, 730, 732, 735, 736], "ζ = 1/4*": [-50, -36, 43, 72, 84, 100, 101, 112, 121, 127, 141, 154, 156, 180, 214, 220, 228, 236, 275, 276, 295, 304, 315, 319, 355, 358, 386, 388, 396, 403, 451, 457, 483, 486, 514, 523, 546, 553, 556, 562, 585, 592, 599, 616, 665, 688, 691, 699, 702, 708, 715, 731, 736, 740], "ζ = 1/2": [-50, 59, 68, 85, 103, 104, 111, 120, 137, 153, 157, 171, 204, 209, 215, 221, 249, 261, 264, 269, 277, 284, 319, 320, 325, 326, 392, 395, 403, 414, 442, 447, 476, 476, 515, 523, 555, 566, 568, 579, 585, 593, 612, 620, 660, 677, 686, 697, 702, 711, 713, 730, 734, 738]}, "(ζ, ζ, 0)": {"ζ = 0": [-72, 0, 0, 0, 58, 75, 75, 105, 106, 118, 127, 136, 159, 194, 203, 205, 219, 219, 280, 282, 304, 311, 315, 316, 316, 377, 380, 380, 381, 388, 460, 471, 471, 501, 515, 523, 523, 538, 540, 547, 547, 588, 591, 627, 692, 694, 700, 701, 702, 702, 730, 732, 735, 736], "ζ = 1/3*": [44, 44, 92, 92, 126, 126, 141, 141, 141, 145, 158, 158, 218, 218, 219, 224, 234, 234, 255, 255, 278, 278, 330, 330, 344, 344, 368, 369, 411, 416, 440, 445, 490, 490, 507, 507, 554, 554, 570, 570, 597, 611, 611, 612, 673, 673, 688, 688, 708, 708, 714, 721, 736, 736], "ζ = 1/2": [-50, 59, 68, 85, 103, 104, 111, 120, 137, 153, 157, 171, 204, 209, 215, 221, 249, 261, 264, 269, 277, 284, 319, 320, 325, 326, 392, 395, 403, 414, 442, 447, 476, 476, 515, 523, 555, 566, 568, 579, 585, 593, 612, 620, 660, 677, 686, 697, 702, 711, 713, 730, 734, 738]}, "(0, 0, ζ)": {"ζ = 0": [0, 0, 0, 58, 61, 75, 75, 105, 105, 118, 127, 127, 194, 194, 203, 203, 219, 219, 282, 291, 304, 311, 311, 315, 316, 316, 380, 380, 381, 381, 460, 460, 471, 471, 515, 515, 523, 523, 540, 540, 547, 547, 591, 594, 694, 694, 700, 701, 702, 702, 730, 731, 735, 736], "ζ = 1/4*": [24, 24, 42, 58, 61, 66, 66, 107, 111, 111, 125, 125, 194, 195, 205, 205, 216, 216, 283, 289, 306, 312, 312, 314, 315, 315, 380, 380, 381, 381, 461, 461, 469, 469, 516, 516, 522, 522, 541, 541, 546, 546, 592, 594, 695, 695, 700, 701, 701, 701, 730, 731, 735, 736], "ζ = 1/2": [47, 47, 47, 47, 60, 60, 79, 79, 119, 119, 119, 119, 195, 195, 211, 211, 211, 211, 286, 286, 310, 310, 313, 313, 313, 313, 380, 380, 380, 380, 465, 465, 465, 465, 519, 519, 519, 519, 544, 544, 544, 544, 593, 593, 698, 698, 698, 698, 700, 700, 730, 730, 736, 736]}}, "density_of_states": {"bin_width_cm-1": 40, "percent_of_modes": [1, 3, 8, 7, 2, 8, 5, 6, 4, 5, 3, 5, 5, 5, 7, 4, 3, 10, 6], "percent_imaginary": 1.9}, "mean_frequency_cm-1": null, "zero_point_energy_meV_per_atom": null, "vibrational_entropy_J_per_K_mol_atoms": null, "isochoric_heat_capacity_J_per_K_mol_atoms": null}, "ground_state": {"method": "r²SCAN", "program": "our DFT code", "energy_above_hull_meV_per_atom": 58, "magnetic_order": "none"}, "notes_on_the_results": {"notes": ["There are imaginary modes at 2 of the 4 wavevectors that were calculated. The lowest calculated mode is 72i cm⁻¹ at Γ. It has 44% of its kinetic energy on As and 42% on V, and moves the atoms mostly along c. V moves furthest. So the crystal would distort at 0 K, unless zero-point motion prevents it. Heat can make such a structure stable, which harmonic phonons can't show.", "The optical frequencies at Γ are without the shift of the longitudinal modes, which takes none above the highest.", "The sums over the modes don't count as values, since they need every mode to be real. With every imaginary mode, which is 1.9% of all, taken as a real one of the same size, the sums over the zone give a mean frequency of 391 cm⁻¹, a zero-point energy of 72.8 meV per atom, and at 298 K an entropy of 19.2 and a heat capacity of 18.1 J/(K·mol of atoms). The lowest gap in the spectrum runs from 417 to 438 cm⁻¹."]}, "run_times": {"this_property": ["Our DFT code, r²SCAN single point (18 atoms, 192 k-points): 22 s on 4 vCPUs (AMD EPYC).", "Our DFT code, r²SCAN single point, 47 runs: from 13 s (18 atoms, 192 k-points) to 59 s (36 atoms, 96 k-points) on 16 vCPUs (AMD EPYC), summing to 26 min.", "Our DFT code, r²SCAN DFPT permittivity and Born charges with their ground state (18 atoms, 75 k-points, further k-points of its own for the field's response): 15 s on 16 vCPUs (AMD EPYC).", "phonopy, phonon spectrum and thermal properties from given force constants (18 atoms): 6 s on 4 vCPUs (AMD EPYC).", "phonopy, phonon density of states from given force constants (18 atoms): 3 s on 4 vCPUs (AMD EPYC).", "phonopy, phonon dispersion from given force constants (18 atoms): 2 s on 4 vCPUs (AMD EPYC).", "Together these used 7.0 vCPU-hours."]}}